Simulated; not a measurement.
{"formula": "Nb2PtZn3", "space_group": "P6_3/mmc", "property": "Bader charges", "method": {"name": "r²SCAN, with Bader's analysis of the density", "program": "our DFT code", "known_error": "In our tests on over 100 crystals, our DFT code's and VASP's mean charges of an element differed by 0.01 e in the median, and by about 0.3 e at most, in perchlorates, where our DFT code's match a calculation with all the electrons."}, "notes": ["A Bader charge is not an oxidation state: in a salt it's usually smaller, and in an alloy it also counts how the atoms share the space.", "Our own script averages the atoms' charges, and gives any maximum of the density on a bond between two like atoms of a non-metal or metalloid to those atoms.", "Electrons between the atoms, as in an electride, count as an atom's unless the density has a maximum there.", "The values leave out spin–orbit coupling."], "values": {"mean_charges_e": {"Nb": 0.89, "Pt": -1.58, "Zn": -0.07}, "mean_basin_volumes_Å3": {"Nb": 15.9, "Pt": 20.7, "Zn": 12.6}}, "structure": {"cell": {"a": 5.03, "c": 8.246}, "sites": [["Nb", "4f", "1/3", "2/3", 0.0662], ["Pt", "2a", 0, 0, 0], ["Zn", "6h", 0.8279, 0.6558, 0.25]], "relaxed_in": "r²SCAN", "starting_structure": "a calculated one from the Alexandria database"}, "ground_state": {"method": "r²SCAN", "program": "our DFT code", "energy_above_hull_meV_per_atom": 41, "magnetic_order": "none"}, "run_times": {"this_property": ["Our DFT code, r²SCAN single point with Bader charges (12 atoms, 600 k-points): 50 s on 4 vCPUs (Intel Xeon)."]}}